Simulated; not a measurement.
{"material": "amorphous Sn₅₆In₃₉Si₅ oxide", "nominal_atomic_percent": {"In": 13.9, "O": 64.35, "Si": 1.78, "Sn": 19.96}, "how_its_cells_were_made": "The learned potential PET-MAD-S 1.6 cooled 6 melts of about 100 atoms (starting temperature 3300 to 3900 K) at 73 to 86 K/ps, with its pressure corrected to DFT's, to 45% of their starting temperature, and then to 300 K in a few ps. VASP, in r²SCAN+rVV10 without spin, then relaxed each glass's atoms and volume at 0 K. Springs kept the hot anions from pairing. So fast a quench leaves more disorder than a real glass has, and the composition may really crystallise or unmix.", "cell": "Number 4 of 6. One cell's values scatter about the glass's.", "atoms_in_the_cell": {"In": 14, "O": 63, "Si": 1, "Sn": 20}, "structure": {"method": "A learned potential's quench, last relaxed in r²SCAN+rVV10 by our DFT code.", "cubic_cell_side_angstrom": 10.866, "positions_angstrom": {"In": [[10.73, 7.24, 3.77], [8.87, 7.73, 8.95], [8.56, 0.09, 0.15], [7.93, 1.99, 5.41], [9.25, 3.41, 10.81], [3.2, 0.68, 1.43], [4.91, 8.71, 1.35], [0.26, 3.28, 4.46], [4.5, 2.27, 7.25], [4.14, 10.16, 4.3], [2.8, 5.61, 2.9], [0.94, 0.91, 9.93], [6.18, 2.41, 2.44], [1.28, 7.79, 8.13]], "O": [[2.93, 4.46, 9.04], [2.27, 2.08, 0.17], [5.78, 9.57, 3.18], [4.94, 4.22, 2.73], [6.32, 1.34, 6.67], [7.26, 0.64, 9.4], [8.1, 3.91, 6.46], [1.48, 1.4, 4.85], [8.21, 9.5, 4.52], [2.47, 9.29, 5.31], [4.26, 6.9, 2.17], [9.95, 5.04, 4.32], [0.09, 10.33, 5.73], [7.74, 3.54, 9.45], [7.45, 3.53, 3.84], [3.98, 5.71, 4.76], [4.82, 10.58, 0.38], [6.86, 6.08, 3.45], [2.13, 4.83, 1.06], [10.14, 4.44, 1.54], [8.65, 0.2, 6.77], [4.89, 2.55, 0.61], [4.15, 1.31, 3.21], [2.77, 3.33, 6.53], [2.09, 10.21, 10.71], [2.07, 3.71, 3.59], [7.04, 0.88, 3.73], [4.97, 8.33, 5.45], [7.96, 9.06, 10.19], [9.72, 1.76, 4.08], [2.29, 9.76, 8.12], [0.19, 4.18, 9.7], [6.66, 7.49, 1.0], [9.61, 6.71, 10.64], [7.47, 1.87, 0.82], [3.69, 0.75, 5.91], [8.05, 9.92, 1.96], [3.07, 9.53, 2.37], [10.34, 8.78, 7.95], [10.74, 3.57, 6.5], [4.11, 8.2, 10.21], [7.59, 8.63, 7.28], [4.45, 1.13, 9.02], [5.3, 9.51, 8.02], [9.97, 1.47, 10.49], [10.26, 9.37, 0.52], [4.67, 5.24, 10.84], [5.81, 6.45, 8.74], [1.67, 6.61, 4.44], [1.78, 6.83, 9.88], [8.61, 5.94, 8.0], [9.12, 6.95, 2.54], [1.34, 1.59, 8.01], [1.06, 0.45, 2.09], [5.45, 3.55, 8.56], [1.02, 7.17, 1.75], [6.27, 5.83, 6.34], [7.41, 4.58, 1.19], [3.37, 7.15, 7.49], [9.72, 7.32, 5.64], [0.02, 9.22, 3.24], [0.68, 5.86, 7.33], [5.1, 3.11, 5.25]], "Si": [[7.29, 10.17, 3.39]], "Sn": [[6.22, 2.21, 10.0], [9.72, 5.37, 6.41], [8.54, 5.01, 2.8], [8.63, 8.11, 1.03], [3.27, 2.52, 4.64], [0.5, 5.76, 0.26], [9.32, 9.24, 6.18], [3.34, 3.69, 0.01], [1.84, 0.12, 6.57], [3.81, 6.39, 9.42], [1.15, 9.24, 1.5], [0.12, 0.24, 3.82], [3.17, 7.38, 5.46], [1.31, 3.88, 7.89], [5.77, 7.67, 7.13], [6.98, 4.73, 7.99], [5.8, 4.87, 4.61], [5.83, 5.77, 1.6], [6.93, 10.65, 7.69], [3.9, 10.07, 9.47]]}}, "density": {"method": "The volume that VASP's r²SCAN+rVV10 gave after the learned potential's quench.", "known_error": "It was 4% from the measured density (root mean square) in 45 oxide glasses and dense films.", "g_per_cm3": 6.49}, "thermal_conductivity": {"method": "Calculated by the harmonic theory of Allen and Feldman, in r²SCAN+rVV10 without spin, by our plane-wave PAW DFT code. That relaxed the cell's atoms again at its volume, to 0.003 eV/Å, and found its force constants by perturbation theory, at 500 eV and Γ. They were interpolated to 4×4×4 wavevectors, with the long-ranged forces of the Born charges. A mode's diffusivity sums its couplings to the others by the heat flux, and we gave that sum's delta function a Gaussian's standard deviation of 1.1 meV, which is four spacings of the lower half of the modes. The modes have Bose–Einstein statistics, and the structure is frozen at every temperature. Anharmonicity, the long free paths of sound waves, any electrons' heat and a film's interfaces are left out.", "known_error": "It usually reads low, and it failed its check on films. For about 55 bulk oxide glasses at room temperature, it gave a median 0.8 of the measured value, and 0.65 to 1.1 for eight in ten. About a quarter of those were measured as diffusivities, which we multiplied by our own heat capacities. For 19 oxide and nitride films the median was 0.8 too, but that range was 0.5 to 1.6, and it predicted the changes between one laboratory's films no better than assuming none. In–Zn and In–Ga–Zn oxides read 0.45 to 0.75, and no oxide of Hf or Zr could be checked. Other temperatures are nearly unchecked, and the cold values can be much lower still, as Si₃N₄'s was at 100 K.", "at_300_k_w_per_m_k": 0.76, "along_x_y_and_z_at_300_k_w_per_m_k": [0.764, 0.75, 0.767], "by_temperature_w_per_m_k": {"100 K": 0.417, "150 K": 0.554, "200 K": 0.649, "250 K": 0.714, "300 K": 0.76, "400 K": 0.816, "500 K": 0.847, "600 K": 0.865}}, "dielectric_response": {"method": "Perturbation theory in r²SCAN+rVV10 by our DFT code, on a shifted 2×2×2 mesh, with the ions' part from the harmonic modes at Γ. One soft mode can dominate that part in a cell.", "known_error": "These weren't themselves checked against measurements. In 356 oxide cells both constants were a median 2% above those of a method in VASP, whose static constant erred by about 25% against measured oxides. That one was 1.6 to 1.8 times too high for five of nine films with much La or Zr, and only 0.4 to 0.6 of the four highest measured constants, those of Nb₂O₅, SrTa₂O₆, LaLuO₃ and a bismuth borate.", "electronic_dielectric_constant": 4.22, "static_dielectric_constant": 13.4, "mean_born_charges_e": {"In": 3.34, "O": -2.08, "Si": 3.47, "Sn": 4.05}}, "run_times": ["r²SCAN+rVV10 relaxation, perturbation theory with a field and Allen–Feldman sums in our DFT code (98 atoms): 649 s on 16 vCPUs (AMD EPYC)."]}